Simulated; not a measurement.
{"formula": "CePmS3", "space_group": "Pnma", "property": "electric field gradients and quadrupole couplings", "method": {"name": "r²SCAN", "program": "our DFT code", "known_error": "In our tests on 74 crystals, none a known magnet or with a U, 83 quadrupole couplings lay typically 10% from the measured ones, but small ones can be far off, and in four salts with nearly degenerate d orbitals Fe's Mössbauer splittings were mostly 1.6 to 3 times too large."}, "notes": ["The gradients are for atoms at rest. Vzz is the tensor's principal value of largest size. A coupling is the size of eQVzz/h, for the isotope's tabulated quadrupole moment Q (Stone, IAEA, INDC(NDS)-0833, 2021). A site's number counts its element's sites in the structure's order.", "Spin–orbit coupling is left out, which can move the gradients at and beside Ce. In our tests it moved some heavy elements' by next to nothing, and Bi's in Bi₂Se₃ by over half.", "The gradients are those of the magnetic state, whose order, uneven filling of the orbitals or slight distortion can give a site a gradient or an asymmetry that the structure's symmetry forbids. Where it makes a site's atoms differ, the largest is given. An NQR line leaves out the hyperfine field of that order, which would split it.", "Any hyperfine field from the 4f moments of Pm is left out.", "The remaining notes are on the crystal's structure and ground state.", "Pm is calculated as trivalent, with its 4f electrons held in the core, so their moment and levels are left out. Its PAW file is pslibrary's, regenerated with an added f projector that was set by agreement with VASP.", "r²SCAN leaves the 4f electron of trivalent Ce at the Fermi level, which can make an insulator a metal. A partly filled 4f shell has several states in r²SCAN, and a calculation can end in one that is up to 0.1 eV per atom above the lowest.", "Beside the open 4f shell of trivalent Ce, Eu or Yb, the gap in r²SCAN usually opens at the 4f levels, and was 4 to 8 times too narrow in our tests on five oxides.", "r²SCAN can choose the wrong magnetic order, or give one to a crystal that really has none."], "caution": "Some of these results are doubtful; see the notes after them.", "values": {"sites": {"Ce": {"Vzz_1e21_V_per_m2": null}, "Pm": {"Vzz_1e21_V_per_m2": null}, "S1": {"Vzz_1e21_V_per_m2": -3.44, "asymmetry": 0.26, "Vzz_axis": "along b", "isotope": "33S", "quadrupole_coupling_size_MHz": 5.76, "highest_NQR_line_MHz": 2.91}, "S2": {"Vzz_1e21_V_per_m2": 2.86, "asymmetry": 0.71, "Vzz_axis": "along b", "isotope": "33S", "quadrupole_coupling_size_MHz": 4.79, "highest_NQR_line_MHz": 2.59}, "S3": {"Vzz_1e21_V_per_m2": -2.31, "asymmetry": 0.84, "Vzz_axis": "towards a neighbouring Pm", "isotope": "33S", "quadrupole_coupling_size_MHz": 3.88, "highest_NQR_line_MHz": 2.16}}}, "structure": {"cell": {"a": 7.503, "b": 4.068, "c": 15.637}, "sites": [["Ce", "4c", 0.1427, 0.25, 0.2034], ["Pm", "4c", 0.2655, 0.25, 0.956], ["S", "4c", 0.0108, 0.25, 0.3929], ["S", "4c", 0.1486, 0.25, 0.7812], ["S", "4c", 0.374, 0.25, 0.5661]], "relaxed_in": "r²SCAN", "starting_structure": "a calculated one from the Alexandria database"}, "ground_state": {"method": "r²SCAN", "program": "our DFT code", "energy_above_hull_meV_per_atom": 0, "magnetic_order_without_the_4f_moments_of_Pm": "antiferromagnetic"}, "notes_on_the_results": {"notes": ["In 10²¹ V/m², Vzz comes out as −7.54 (asymmetry 0.09) at Ce. That isn't given as a value, since the f shell may be partly filled, and this calculation can't be relied on for which of its orbitals are filled.", "In 10²¹ V/m², Vzz comes out as −5.94 (asymmetry 0.45) at Pm. That isn't given as a value, since the 4f electrons are frozen as a round shell, which leaves out their own gradient.", "By Löwdin's projections, S1's p orbital along the axis of Vzz holds 1.64 electrons, and the two across it 1.58 each on average; S2's p orbital along the axis of Vzz holds 1.54 electrons, and the two across it 1.59 each on average; S3's p orbital along the axis of Vzz holds 1.63 electrons, and the two across it 1.57 each on average. These counts move charge from anions to cations, so they compare only between sites with like neighbours, and to about 0.03 electron. In our tests an imbalance of under 0.2 electron followed the gradient poorly.", "Where the asymmetry is near 1, Vzz's sign and axis say little.", "The remaining notes are on the crystal's structure and ground state.", "Learned potentials relaxed some other structures of this formula and put them higher, and DFT didn't calculate them, so one may still be lower.", "In its magnetic order, a distortion shifts atoms by up to 0.03 Å, which is averaged out in the structure that is given."]}, "run_times": {"this_property": ["Our DFT code, r²SCAN single point with electric field gradients (80 atoms, 30 k-points, spin-polarised): 16 min on 16 vCPUs (Intel Xeon).", "Our DFT code, r²SCAN single point, with its SCF unconverged (80 atoms, 30 k-points, spin-polarised): 17 min on 16 vCPUs (Intel Xeon).", "Our DFT code, r²SCAN single point (80 atoms, 30 k-points, spin-polarised): 63 min on 32 vCPUs (AMD EPYC).", "Together these used 42 vCPU-hours."]}}